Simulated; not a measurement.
{"formula": "BaRh2As2", "space_group": "I4/mmm", "property": "optical response and colour of a metal", "method": {"name": "r²SCAN", "program": "dft", "known_error": "In our tests on 21 metals, its reflectance near 633 nm missed the measured one by 4 percentage points in the median, but by 19 to 28 in copper, TiN and AuAl₂, and in an earlier test by 38 in VN."}, "notes": ["The spectrum is that of independent particles, without local fields or spin–orbit coupling. The free electrons' damping isn't calculated, but taken as 0.1 eV. The transitions between bands are smeared by 0.1 eV, and their lifetimes, which would smooth peaks and dips, are left out.", "A reflectance is a flat surface's at normal incidence, and the colour is that of its mirror reflection in daylight. They and ε are means over polarisations. The film is free-standing and has that mean ε, and the sunlight is AM1.5G. The sphere is far smaller than the wavelength, and a value for a range is a mean over photon energy. The dip is the lowest clear local minimum from 390 to 750 nm, and its place is only rough.", "The lowest plasmon is taken as the first energy at which ε₁ rises through zero with an ε₂ under 2, or under 5 if that zero is sharp. The strongest peak of energy loss can lie far higher. Over 8 eV ε₁ often grazes zero, so the plasmon can be many eV wide, and another zero could have counted. Its energy hasn't been tested against measurement."], "structure": {"cell": {"a": 4.053, "c": 13.035}, "sites": [["Ba", "2a", 0, 0, 0], ["Rh", "4d", 0, 0.5, 0.25], ["As", "4e", 0, 0, 0.355]], "relaxed_in": "r²SCAN", "starting_structure": "a calculated one from the Materials Project"}, "values": {"unscreened_plasma_energy_of_free_electrons_eV": 4.06, "least_unscreened_plasma_energy_over_polarisations_eV": 3.84, "polarisation_of_plasmon_and_onset": "none, as they are those of the mean ε", "lowest_plasmon_eV": 10.81, "interband_onset_eV": null, "reflectance_percent": {"450 nm": 38, "550 nm": 39, "633 nm": 40, "650 nm": 41}, "permittivity_at_633_nm": {"ε1": 4.6, "ε2": 11}, "dip_in_reflectance": {"wavelength_nm": 510, "reflectance_percent": 36}, "interband_ε2": {"0.5 eV": 26, "0.75 eV": 17, "1 eV": 18, "1.25 eV": 15, "1.5 eV": 13, "2 eV": 11, "3 eV": 11, "5 eV": 7.1}, "colour_CIELAB": {"L*": 69, "a*": 2, "b*": 2, "C*": 3}, "sunlight_absorbed_by_an_opaque_piece_percent": 52, "daylight_through_a_10_nm_film_percent": 36, "width_of_hyperbolic_range_eV": 0.0, "absorption_of_a_small_sphere_in_water_um2_per_um3": {"400 to 700 nm": 17, "700 to 1350 nm": 9.5}, "mean_interband_ε2_from_800_to_2500_nm": 17}, "ground_state": {"method": "r²SCAN", "program": "dft", "energy_above_hull_meV_per_atom": 0, "magnetic_order": "none"}, "notes_on_the_results": {"notes": ["The free electrons' plasma energy is 4.06 eV (4.2 across c and 3.8 along c). The mean ε₁ first rises through zero at 1.59 eV, but with an ε₂ of 12 that is too damped to count as a plasmon. The lowest zero that is sharp, or has little loss, is the plasmon at 10.81 eV.", "The mean ε₂ of the transitions between bands is already over 1 at 0.3 eV, the lowest energy that is looked at, so no onset is given. A clear window, in which it stays under 1 just above the plasmon, is looked for only where the plasmon lies under 5 eV.", "At 633 nm, by axis, ε is 7.4 + 14i across c and −0.94 + 5.1i along c. Depending on the polarisation, it reflects 42% across c and 36% along c, a contrast of 6 points.", "The absorption of a small sphere of it in water has no strong, clear peak between 0.5 and 5 eV, but rises to 65 μm² per μm³ by 5 eV. The sphere's plasmon needs ε₁ near −3.5 and a small ε₂.", "From 5.67 eV to 8 eV, the highest that is looked at, ε₁ is negative for one polarisation and positive for another, and that is the widest of several such stretches. But to count as hyperbolic it has to be larger in size than ε₂ in both, and no such range is 0.05 eV wide. Within that stretch it comes nearest at 6.49 eV, where ε is 0.88 + 3.7i across c and −1.2 + 4.8i along c."]}, "run_times": {"this_property": ["r²SCAN single point with independent-particle optics (5 atoms, 576 k-points, 46 empty bands): 5.5 min on 4 vCPUs (Intel Xeon)."]}}